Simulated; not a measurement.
{"formula": "NaErGeO4", "space_group": "Pnma", "property": "lattice thermal conductivity", "of": {"temperature_K": 600}, "method": {"name": "the phonons' Boltzmann equation with three-phonon, four-phonon and isotope scattering, and wave-like tunnelling between branches, on forces from r²SCAN", "program": "Our DFT code, phono3py 4.13 and FourPhonon 1.3, with our own scripts for the force constants", "known_error": "In our test of r²SCAN near 300 K on 7 crystals with such strongly damped phonons, it was typically a factor of 1.4 from the measured value, and mostly too low."}, "notes": ["The crystal is taken as perfectly ordered, and any mixing of its elements on one kind of site, as in a solid solution, would usually lower the conductivity, and greatly if their masses differ widely.", "The conductivity is a mean over directions, for the perfect lattice as it is at 0 K, whether or not that survives to this temperature.", "The force constants were fitted to the forces in 50 randomly displaced supercells, with Born charges found by perturbation theory in our DFT code with r²SCAN.", "The strongest bonds set the cubic forces' share, which says little of a loosely held atom.", "The carriers' medians are weighted by the heat that each mode carries, and that of the free path needn't be the product of the other two. These medians follow whichever modes still carry the heat, so more scattering can raise them.", "Branches are counted from the lowest at each wavevector.", "The phonons' mesh has 189 wavevectors, and a listed mode's share of the heat is that of all its equivalent wavevectors together. The modes nearest Γ also stand for the longer waves that the mesh misses, so their shares, and those of the lowest frequencies, depend on the mesh.", "Tunnelling between branches is in the conductivity, and is left out of the shares of the heat and of the medians.", "The 4f levels of Er, which scatter phonons and hold heat in a real crystal, are left out.", "Wavevectors q are in the reciprocal axes of the conventional cell.", "Our tests of these vibrations against measurement had no crystal with a partly filled 4f shell in the core.", "The remaining notes are on the crystal's structure and ground state.", "Er is calculated as trivalent, with its 4f electrons held in the core, so their moment and levels are left out. Its PAW file is pslibrary's, regenerated with an added f projector that was set by agreement with VASP.", "The gap in r²SCAN is usually too narrow, but the 4f levels that are left out, above all Pr's and Tb's, can really lie inside a wide gap, and make the real one narrower still."], "caution": "Some of these results are doubtful; see the notes after them.", "values": {"conductivity_W_per_m_K": 2.5, "conductivity_by_axis_W_per_m_K": {"a": 2.1, "b": 3.1, "c": 2.3}, "isotopically_pure_conductivity_W_per_m_K": 2.5, "conductivity_in_100_nm_grains_W_per_m_K": 2.0, "conductivity_by_axis_within_one_100_nm_grain_W_per_m_K": {"a": 1.7, "b": 2.5, "c": 1.8}, "frequency_below_which_heat_is_carried_in_100_nm_grains_cm-1": {"50%": 65, "90%": 211}, "percent_of_heat_by_the_lowest_three_branches_in_100_nm_grains": 59, "lattice_thermal_diffusivity_mm2_per_s": 0.88, "isochoric_heat_capacity_MJ_per_m3_K": 2.84, "heat_carriers": {"median_free_path_nm": 17, "median_speed_km_per_s": 2.6, "median_lifetime_ps": 5.8, "percent_of_heat_capacity_that_carries_half_the_heat": 0.72}, "frequency_below_which_heat_is_carried_cm-1": {"50%": 53, "90%": 153}, "percent_of_heat_by_frequency_cm-1": {"0 to 50": 46, "50 to 100": 37, "100 to 150": 7, "150 to 200": 2, "200 to 250": 1, "250 to 300": 1, "300 to 350": 1, "350 to 400": 1, "over 400": 5}, "percent_of_heat_by_branch": {"1": 29, "2": 27, "3": 12, "4": 6, "5": 6, "6": 1, "7 to 84": 19}, "modes_that_carry_the_most_heat": [{"branch": 1, "at": "q = (0, 1/7, 1/9)", "equivalent_wavevectors": 4, "frequency_cm-1": 31, "speed_km_per_s": 2.9, "lifetime_ps": 44, "percent_of_heat": 5.9}, {"branch": 3, "at": "q = (0, 1/7, 0)", "equivalent_wavevectors": 2, "frequency_cm-1": 39, "speed_km_per_s": 5.1, "lifetime_ps": 15, "percent_of_heat": 3.6}, {"branch": 2, "at": "q = (1/3, 0, 1/9)", "equivalent_wavevectors": 4, "frequency_cm-1": 35, "speed_km_per_s": 2.8, "lifetime_ps": 23, "percent_of_heat": 3.6}, {"branch": 1, "at": "q = (1/3, 1/7, 0)", "equivalent_wavevectors": 4, "frequency_cm-1": 36, "speed_km_per_s": 2.9, "lifetime_ps": 21, "percent_of_heat": 3.3}, {"branch": 2, "at": "q = (1/3, 1/7, 1/9)", "equivalent_wavevectors": 8, "frequency_cm-1": 42, "speed_km_per_s": 2.8, "lifetime_ps": 12, "percent_of_heat": 3.0}, {"branch": 1, "at": "q = (1/3, 1/7, 1/9)", "equivalent_wavevectors": 8, "frequency_cm-1": 41, "speed_km_per_s": 2.8, "lifetime_ps": 12, "percent_of_heat": 3.0}, {"branch": 2, "at": "q = (0, 1/7, 0)", "equivalent_wavevectors": 2, "frequency_cm-1": 23, "speed_km_per_s": 3.0, "lifetime_ps": 35, "percent_of_heat": 2.9}, {"branch": 3, "at": "q = (0, 0, 1/9)", "equivalent_wavevectors": 2, "frequency_cm-1": 38, "speed_km_per_s": 5.2, "lifetime_ps": 12, "percent_of_heat": 2.8}], "heat_capacity_weighted_anharmonic_linewidth_percent_of_frequency": 4.6, "cubic_forces_at_classical_thermal_displacements_percent_of_harmonic": 22, "four_phonon_percent_of_heat_carrying_phonons_scattering": 10, "tunnelling_percent_of_conductivity": 17}, "structure": {"cell": {"a": 11.321, "b": 6.376, "c": 5.243}, "sites": [["Na", "4a", 0, 0, 0], ["Er", "4c", 0.2231, 0.25, 0.4955], ["Ge", "4c", 0.4026, 0.25, 0.0544], ["O", "4c", 0.0463, 0.25, 0.3261], ["O", "4c", 0.3893, 0.25, 0.7263], ["O", "8d", 0.1744, 0.5409, 0.709]], "relaxed_in": "r²SCAN", "starting_structure": "a calculated one from the Materials Project"}, "ground_state": {"method": "r²SCAN", "program": "our DFT code", "energy_above_hull_meV_per_atom": 0, "magnetic_order_without_4f_moments": "none"}, "notes_on_the_results": {"notes": ["The conductivity would be 10% higher without four-phonon scattering, and unchanged in the relaxation-time approximation.", "Our own correction for the longest sound waves, which phono3py's mesh samples poorly, gives 13% of the conductivity.", "The grains' walls are taken to scatter every phonon. The conductivity in grains includes 0.42 W/(m K) of tunnelling, which was calculated again with the walls' scattering added to the modes' widths. The values by axis within one grain include tunnelling.", "Tunnelling isn't calculated again for the mean values without four-phonon scattering and with one isotope of each element, but is held at 0.42 W/(m K).", "By the fitted force constants, the lowest optical mode at Γ is 62 cm⁻¹, moving the atoms mostly along b, with 76% of its kinetic energy on Er and 15% on Ge; and the lowest mode of the waves that double the cell, at q = (1/2, 0, 0), is 42 cm⁻¹, moving the atoms mostly along b, with 59% of its kinetic energy on Er, 20% on Ge and 16% on O. A mode can be low because its atoms are heavy, so these shares needn't show which atom is held most loosely.", "At 600 K its phonons are strongly damped. Heat then also shifts their frequencies, which is left out, and can change the value by a third or more.", "A separate calculation of its harmonic spectrum, by frozen waves, found no imaginary mode at its own wavevectors."]}, "run_times": {"this_property": ["Drawing of randomly displaced supercells: 3 s on 4 vCPUs (AMD EPYC).", "Our DFT code, r²SCAN single point, 50 runs: from 9 s (84 atoms, 3 k-points) to 38 s (140 atoms, 6 k-points) on 16 vCPUs (AMD EPYC), summing to 14 min.", "Our DFT code, r²SCAN single point, 4 runs (84 atoms, 2 k-points): 21 to 35 s each on 4 vCPUs (AMD EPYC), summing to 1.9 min.", "Our DFT code, r²SCAN DFPT permittivity and Born charges with their ground state (28 atoms, 24 k-points, 96-point k-mesh for the field's response in a reduced basis): 2.9 min on 16 vCPUs (AMD EPYC).", "phono3py and FourPhonon, phonon Boltzmann transport with three-phonon scattering and randomly sampled four-phonon processes, after a fit of force constants to given forces (28 atoms, 189 three-phonon q-points): 4.2 min on 16 vCPUs (AMD EPYC).", "Together these used 5.8 vCPU-hours."]}}